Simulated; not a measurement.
{"formula": "CeBi2MnO6", "space_group": "R3", "property": "effective masses", "method": {"name": "r²SCAN+U without spin–orbit coupling or phonons, as the bare bands' conductivity masses, averaged over each edge's carriers at 300 K", "program": "The DFT code and BoltzTraP2 26.3.1"}, "notes": ["A carrier's mass is the harmonic mean over directions.", "The distance to the next band is the least at one k-point, among the states within 0.1 eV of the edge.", "A density-of-states mass is that of one band with both spins which would hold as many carriers.", "Spin–orbit coupling on its heavy atoms can change the masses markedly.", "The moments are held in their order, which a real crystal may have lost at 300 K. Another order, even of nearly the same energy, can halve or double a heavy mass.", "Values are capped at 50 mₑ. A heavier mass is only rough, and the interpolation's noise can make it far too light.", "These masses can depend strongly on the U, and with the same U two codes differed by a quarter in one of our tests. Real carriers in such a crystal may hop as small polarons, which are left out.", "Coordinates of k are in the reciprocal axes of the conventional cell.", "The remaining notes are on the crystal's structure and ground state.", "In our tests on oxides of divalent Mn or Ni, the gap in r²SCAN with a U was mostly too narrow, by up to 1.8 eV.", "r²SCAN+U can choose the wrong magnetic order, or give one to a crystal that really has none."], "caution": "Some of these results are doubtful; see the notes after them.", "values": {"electron_mass_mₑ": "over 50", "electron_density_of_states_mass_mₑ": 34, "effective_density_of_conduction_states_at_300_K_per_cm3": 5e+21, "conduction_bottom_at": "zone-boundary point k = (0.5, 0, 0.5)", "distance_to_the_next_conduction_band_of_its_spin_eV": 0.15, "distance_to_the_conduction_bottom_of_the_other_spin_eV": 0.09, "hole_mass_mₑ": 3.4, "hole_masses_by_direction_mₑ": {"in the ab plane": 4.7, "along c": 2.2}, "hole_density_of_states_mass_mₑ": 7.0, "effective_density_of_valence_states_at_300_K_per_cm3": 4.6e+20, "valence_top_at": "near k = (0.02, −0.02, 1.18)", "distance_to_the_next_valence_band_of_its_spin_eV": 0.0, "distance_to_the_valence_top_of_the_other_spin_eV": 0.87}, "structure": {"cell": {"a": 5.975, "c": 14.685}, "sites": [["Ce", "3a", 0, 0, 0], ["Bi", "3a", 0, 0, 0.2174], ["Bi", "3a", 0, 0, 0.717], ["Mn", "3a", 0, 0, 0.5004], ["O", "9b", 0.0355, 0.6189, 0.778], ["O", "9b", 0.0398, 0.2898, 0.6106]], "relaxed_in": "r²SCAN+U (U = 1 eV on Ce and 1.7 eV on Mn)", "starting_structure": "a calculated one from the Alexandria database"}, "ground_state": {"method": "r²SCAN+U", "program": "dft", "energy_above_hull_meV_per_atom": 119, "magnetic_order": "ferromagnetic"}, "notes_on_the_results": {"notes": ["The conduction band comes within 0.02 eV of its bottom at a point near k = (0.02, −0.02, 1.18) too.", "Electrons, whose edge lies at the zone-boundary point k = (0.5, 0, 0.5): 1100 mₑ in all directions. Their band comes within 0.02 eV of that edge at a point near k = (0.02, −0.02, 1.18), where the gap counts as direct. Their density-of-states mass, that of one band with both spins which would hold as many carriers as all their valleys do, is 34.2 mₑ. At the edge's own wavevector, the next band of its spin lies 0.19 eV higher. Among the states within 0.1 eV of the edge, that vertical distance falls to about 0.15 eV. The other spin's edge lies about 0.09 eV higher.", "The gap of these bands, 1.31 eV, is well under HSE06's, 2.56, but HSE06 can overstate the gaps of such compounds, so either may be the nearer.", "The conduction band may be cerium's 4f, which r²SCAN misplaces."], "on_the_method": {"known_error": "We have no test on magnets or on bands as narrow as its electrons' and holes', whose masses depend strongly on the functional and the U, and whose real carriers often hop as small polarons."}}, "run_times": {"this_property": ["r²SCAN+U single point with band energies, 7 runs (10 atoms, 320 k-points, spin-polarised): from 26 s (bands at 1 k-point) to 82 s (bands at 264 k-points) on 16 vCPUs (Intel Xeon), summing to 6.7 min.", "BoltzTraP2, band interpolation and Boltzmann transport (10 atoms, 14 bands, 649 irreducible k-points): 47 s on 4 vCPUs (AMD EPYC).", "Together these used 1.8 vCPU-hours."]}}